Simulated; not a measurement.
{"material": "Pd(001) on YF₃(111) (β-YF₃ structure)", "family": "metal films on oxides and halides", "design": {"metal": "Pd(001)", "substrate": "YF3(111)"}, "interface": "Pd(001) on YF₃(111) (β-YF₃ structure)", "metal_structure": "fcc", "model": "A clean film on a clean face, at 0 K. It is strained to a common cell with at least six of its atoms to a layer, and never to a smaller one or a multiple of that, even where the two lattices match, so it usually meets the face at many different sites. The work of adhesion is the work to part them, or twice the metal's surface energy if that is less. The contact angle follows from it by the Young–Dupré equation.", "method": "r²SCAN+rVV10 with PAW at 450 eV, in the DFT code. The learned potential PET-MAD searched for the face's reconstruction and the film's placing, and DFT relaxed the lowest that it found, with the ceramic's lower half held and the film's outer layers rigid. There is no dipole correction. Each material's crystal and surface energy, and an insulator's band edges, were calculated once beforehand, and aren't among this design's timed runs.", "check_against_measurements": {"summary": "The work of adhesion was compared with published wetting, mostly read at second hand (Harding 1970, Ogino 1973, Li 1992, Gladkikh 2015, and others). Nearly all is of liquid drops, whose works were divided by 0.78, the median ratio of the liquids' measured tensions to the calculated surface energies. On 46 pairs, changes were 0.73 J/m² off, against 0.84 for predicting none, but changes of substrate alone were no better than predicting none, and Fe, Co and Ni on silica came out about 1 J/m² too low. So the least change is supported only for a change of metal. A single contact angle, fitted to all pairs, does better, at 0.60. Pairs that reacted in the laboratory were left out, though some are allowed here, such as Ti on MgO. The angle was not scored, and the height and the barrier are unchecked. Three pairs that were found later, on Y₂O₃ and BaTiO₃, were missed by 0.4 to 0.6 J/m², and leave those figures nearly as they are. Only 16 of the listed crystals were compared, so the rest are unchecked, as are films of Sb, Bi and compounds.", "properties": {"work of adhesion": {"bar": "missed, with an error in a change of 0.73 J/m² where at most 0.45 was allowed, and 73% of signs right where 80% were needed", "least_change_taken_as_resolved": "0.8 J/m²"}}, "failed": {"a work of adhesion's change between two substrates": "an error in a change of 0.68 J/m², against a bar of 0.45 and 0.60 for predicting no change"}}, "work_of_adhesion_J_per_m2": 0.66, "work_to_part_J_per_m2": 0.66, "work_to_part_before_sides_relax_J_per_m2": 0.77, "work_to_part_by_PET_MAD_J_per_m2": 0.36, "given_back_as_sides_relax_J_per_m2": {"film": 0.02, "ceramic": 0.1}, "contact_angle_degrees": 133, "metal_surface_energy_J_per_m2": 2.1, "ceramic_surface_energy_mean_of_both_faces_J_per_m2": 0.97, "first_layer_above_highest_ceramic_atom_angstrom": 1.88, "first_layer_to_nearest_ceramic_atom": {"Pd–F": {"least_angstrom": 2.34, "mean_angstrom": 2.72, "film_atoms": 16, "film_atoms_near_the_least": 9, "near_means_within_angstrom": 0.35}, "Pd–Y": {"least_angstrom": 2.92, "mean_angstrom": 3.62, "film_atoms": 16, "film_atoms_near_the_least": 3, "near_means_within_angstrom": 0.35}}, "in_the_top_angstrom_of_a_cell_of_the_bare_face": "4 F", "area_angstrom2": 119.0, "film_principal_strains": [0.0256, -0.0419], "angle_as_laid_between_film_shortest_in_plane_bond_and_face_shortest_repeat_degrees": 43.2, "k_mesh": [4, 2, 1], "electron_barrier_with_HSE06_edges_eV": 4.74, "ceramic_HSE06_gap_on_its_mesh_eV": 10.32, "barrier_range_over_the_middle_atoms_eV": 0.6, "barrier_definition": "The bulk's HSE06 conduction edge, lined up on the electrostatic potential at the slab's middle atoms, less the slab's r²SCAN+rVV10 Fermi level. The range is the span of those atoms' line-ups. That span is between single sites of a thin, relaxed slab, and isn't the mean's error. In 173 test designs the innermost atoms alone moved the mean by at most about 0.25 eV.", "bulk_HSE06_and_r2SCAN_edges_seconds_on_16_CPUs": 31, "crystals": ["YF₃ is indexed in Pnma, with a = 6.364 Å, b = 6.838 Å, c = 4.347 Å, as DFT relaxed it. It started from the Crystallography Open Database's entry 4124705, which PET-MAD relaxed first."], "structure_relaxed_by_PET_MAD": {"cell_angstrom": [[7.707, 0.0, 0.0], [-2.804, 15.446, 0.0], [0.0, 0.0, 28.215]], "elements": ["F", "F", "F", "F", "F", "F", "F", "F", "Y", "Y", "F", "F", "F", "F", "Y", "Y", "Y", "Y", "F", "F", "F", "F", "Y", "Y", "F", "F", "F", "F", "F", "F", "F", "F", "F", "F", "F", "F", "F", "F", "F", "F", "Y", "Y", "F", "F", "F", "F", "Y", "Y", "Y", "Y", "F", "F", "F", "F", "Y", "Y", "F", "F", "F", "F", "F", "F", "F", "F", "F", "F", "F", "F", "F", "F", "F", "F", "Y", "Y", "F", "F", "F", "F", "Y", "Y", "Y", "Y", "F", "F", "F", "F", "Y", "Y", "F", "F", "F", "F", "F", "F", "F", "F", "Pd", "Pd", "Pd", "Pd", "Pd", "Pd", "Pd", "Pd", "Pd", "Pd", "Pd", "Pd", "Pd", "Pd", "Pd", "Pd", "Pd", "Pd", "Pd", "Pd", "Pd", "Pd", "Pd", "Pd", "Pd", "Pd", "Pd", "Pd", "Pd", "Pd", "Pd", "Pd", "Pd", "Pd", "Pd", "Pd", "Pd", "Pd", "Pd", "Pd", "Pd", "Pd", "Pd", "Pd", "Pd", "Pd", "Pd", "Pd", "Pd", "Pd", "Pd", "Pd", "Pd", "Pd", "Pd", "Pd", "Pd", "Pd", "Pd", "Pd", "Pd", "Pd", "Pd", "Pd"], "positions_angstrom": [[-0.987, 6.795, 5.5], [1.465, 14.518, 5.5], [1.054, 1.328, 5.818], [3.506, 9.052, 5.818], [6.737, 3.662, 6.091], [1.482, 11.386, 6.091], [4.523, 5.338, 6.112], [-0.733, 13.062, 6.112], [4.762, 7.451, 6.529], [-0.494, 15.174, 6.529], [2.615, 3.462, 6.693], [5.067, 11.185, 6.693], [4.141, 1.261, 6.56], [-1.115, 8.984, 6.56], [0.454, 7.324, 7.004], [2.905, 15.047, 7.004], [4.776, 3.373, 7.166], [-0.479, 11.096, 7.166], [6.476, 1.601, 7.388], [1.22, 9.324, 7.388], [2.681, 6.955, 7.369], [-2.574, 14.678, 7.369], [0.62, 2.959, 7.475], [3.072, 10.682, 7.475], [0.86, 5.274, 7.773], [3.312, 12.997, 7.773], [6.22, 6.739, 8.098], [0.965, 14.462, 8.098], [2.011, 1.221, 8.188], [4.463, 8.944, 8.188], [6.459, 3.982, 8.595], [1.204, 11.705, 8.595], [4.11, 4.926, 8.676], [-1.146, 12.649, 8.676], [0.817, 7.484, 9.17], [3.269, 15.207, 9.17], [4.42, 2.166, 9.217], [-0.836, 9.89, 9.217], [1.962, 3.548, 9.325], [4.414, 11.272, 9.325], [2.243, 5.787, 9.659], [4.695, 13.51, 9.659], [0.08, 1.859, 9.786], [2.531, 9.582, 9.786], [4.093, 7.111, 9.885], [-1.162, 14.834, 9.885], [5.788, 5.578, 10.058], [0.533, 13.301, 10.058], [2.262, 1.565, 10.388], [4.709, 9.293, 10.396], [-1.283, 7.756, 10.623], [1.171, 15.482, 10.608], [0.286, 5.283, 10.681], [2.732, 13.011, 10.69], [5.827, 1.391, 10.801], [0.563, 9.123, 10.793], [6.118, 3.594, 11.175], [0.85, 11.322, 11.151], [3.689, 4.965, 11.276], [-1.608, 12.687, 11.289], [1.96, 7.381, 11.324], [4.41, 15.092, 11.341], [3.963, 2.242, 11.812], [-1.302, 9.98, 11.802], [1.625, 3.161, 11.922], [4.048, 10.879, 11.926], [6.078, 5.884, 12.325], [0.783, 13.622, 12.301], [1.845, 0.395, 12.365], [4.302, 8.114, 12.403], [7.19, 1.878, 12.731], [1.92, 9.605, 12.706], [-0.211, 4.156, 12.971], [2.187, 11.888, 12.957], [5.345, 0.186, 13.093], [0.122, 7.91, 13.166], [1.658, 5.504, 13.074], [4.062, 13.21, 13.122], [3.365, 3.834, 13.305], [-1.954, 11.544, 13.335], [2.32, 7.554, 13.497], [4.726, 15.259, 13.523], [3.958, 5.951, 13.998], [-1.334, 13.701, 13.987], [5.504, 3.704, 13.877], [0.194, 11.425, 13.824], [5.809, 7.424, 13.984], [0.515, 15.172, 13.938], [3.616, 1.873, 14.4], [-1.737, 9.593, 14.364], [1.409, 3.5, 14.483], [3.694, 11.189, 14.49], [-0.564, 5.704, 14.613], [1.795, 13.471, 14.6], [1.333, 0.665, 14.821], [3.795, 8.276, 14.93], [5.012, 17.165, 16.831], [8.949, 17.17, 16.758], [7.133, 19.107, 16.761], [5.316, 21.039, 16.78], [10.95, 19.108, 16.795], [9.176, 21.047, 16.815], [7.299, 22.924, 16.8], [5.554, 24.892, 16.805], [3.814, 26.865, 16.818], [3.525, 22.964, 16.891], [9.512, 24.95, 16.86], [7.65, 26.813, 16.757], [5.861, 28.742, 16.785], [6.877, 15.216, 16.861], [9.715, 28.779, 16.802], [10.751, 15.259, 16.741], [4.913, 15.238, 18.804], [8.798, 15.255, 18.781], [6.992, 17.184, 18.783], [5.183, 19.095, 18.778], [10.823, 17.175, 18.77], [9.019, 19.102, 18.771], [7.219, 21.014, 18.77], [5.469, 22.972, 18.798], [3.674, 24.917, 18.814], [11.09, 21.018, 18.8], [9.285, 22.96, 18.798], [7.517, 24.901, 18.767], [5.755, 26.835, 18.773], [3.951, 28.767, 18.782], [9.575, 26.844, 18.788], [7.782, 28.768, 18.765], [5.06, 17.174, 20.769], [8.913, 17.174, 20.769], [7.118, 19.105, 20.769], [5.322, 21.036, 20.769], [10.971, 19.105, 20.769], [9.176, 21.036, 20.769], [7.38, 22.967, 20.769], [5.585, 24.897, 20.769], [3.789, 26.828, 20.769], [3.527, 22.967, 20.769], [9.438, 24.897, 20.769], [7.643, 26.828, 20.769], [5.847, 28.759, 20.769], [6.856, 15.243, 20.769], [9.701, 28.759, 20.769], [10.709, 15.243, 20.769], [4.929, 15.243, 22.715], [8.782, 15.243, 22.715], [6.987, 17.174, 22.715], [5.191, 19.105, 22.715], [10.84, 17.174, 22.715], [9.045, 19.105, 22.715], [7.249, 21.036, 22.715], [5.454, 22.967, 22.715], [3.658, 24.897, 22.715], [11.103, 21.036, 22.715], [9.307, 22.967, 22.715], [7.512, 24.897, 22.715], [5.716, 26.828, 22.715], [3.92, 28.759, 22.715], [9.57, 26.828, 22.715], [7.774, 28.759, 22.715]]}, "structure_relaxed_by_DFT": {"cell_angstrom": [[7.707, 0.0, 0.0], [-2.804, 15.446, 0.0], [0.0, 0.0, 28.215]], "elements": ["F", "F", "F", "F", "F", "F", "F", "F", "Y", "Y", "F", "F", "F", "F", "Y", "Y", "Y", "Y", "F", "F", "F", "F", "Y", "Y", "F", "F", "F", "F", "F", "F", "F", "F", "F", "F", "F", "F", "F", "F", "F", "F", "Y", "Y", "F", "F", "F", "F", "Y", "Y", "Y", "Y", "F", "F", "F", "F", "Y", "Y", "F", "F", "F", "F", "F", "F", "F", "F", "F", "F", "F", "F", "F", "F", "F", "F", "Y", "Y", "F", "F", "F", "F", "Y", "Y", "Y", "Y", "F", "F", "F", "F", "Y", "Y", "F", "F", "F", "F", "F", "F", "F", "F", "Pd", "Pd", "Pd", "Pd", "Pd", "Pd", "Pd", "Pd", "Pd", "Pd", "Pd", "Pd", "Pd", "Pd", "Pd", "Pd", "Pd", "Pd", "Pd", "Pd", "Pd", "Pd", "Pd", "Pd", "Pd", "Pd", "Pd", "Pd", "Pd", "Pd", "Pd", "Pd", "Pd", "Pd", "Pd", "Pd", "Pd", "Pd", "Pd", "Pd", "Pd", "Pd", "Pd", "Pd", "Pd", "Pd", "Pd", "Pd", "Pd", "Pd", "Pd", "Pd", "Pd", "Pd", "Pd", "Pd", "Pd", "Pd", "Pd", "Pd", "Pd", "Pd", "Pd", "Pd"], "positions_angstrom": [[-0.987, 6.795, 5.5], [1.465, 14.518, 5.5], [1.054, 1.328, 5.818], [3.506, 9.052, 5.818], [6.737, 3.662, 6.091], [1.482, 11.386, 6.091], [4.523, 5.338, 6.112], [-0.733, 13.062, 6.112], [4.762, 7.451, 6.529], [-0.494, 15.174, 6.529], [2.615, 3.462, 6.693], [5.067, 11.185, 6.693], [4.141, 1.261, 6.56], [-1.115, 8.984, 6.56], [0.454, 7.324, 7.004], [2.905, 15.047, 7.004], [4.776, 3.373, 7.166], [-0.479, 11.096, 7.166], [6.476, 1.601, 7.388], [1.22, 9.324, 7.388], [2.681, 6.955, 7.369], [-2.574, 14.678, 7.369], [0.62, 2.959, 7.475], [3.072, 10.682, 7.475], [0.86, 5.274, 7.773], [3.312, 12.997, 7.773], [6.22, 6.739, 8.098], [0.965, 14.462, 8.098], [2.011, 1.221, 8.188], [4.463, 8.944, 8.188], [6.459, 3.982, 8.595], [1.204, 11.705, 8.595], [4.11, 4.926, 8.676], [-1.146, 12.649, 8.676], [0.817, 7.484, 9.17], [3.269, 15.207, 9.17], [4.42, 2.166, 9.217], [-0.836, 9.89, 9.217], [1.962, 3.548, 9.325], [4.414, 11.272, 9.325], [2.243, 5.787, 9.659], [4.695, 13.51, 9.659], [0.08, 1.859, 9.786], [2.531, 9.582, 9.786], [4.093, 7.111, 9.885], [-1.162, 14.834, 9.885], [5.788, 5.578, 10.058], [0.533, 13.301, 10.058], [2.265, 1.563, 10.39], [4.706, 9.288, 10.4], [-1.29, 7.754, 10.595], [1.168, 15.48, 10.584], [0.282, 5.287, 10.664], [2.726, 13.017, 10.665], [5.822, 1.378, 10.816], [0.554, 9.107, 10.814], [6.117, 3.589, 11.144], [0.847, 11.315, 11.127], [3.68, 4.952, 11.251], [-1.617, 12.676, 11.263], [1.967, 7.38, 11.313], [4.418, 15.091, 11.333], [3.959, 2.256, 11.785], [-1.316, 9.994, 11.772], [1.617, 3.162, 11.894], [4.033, 10.884, 11.902], [6.057, 5.885, 12.287], [0.768, 13.623, 12.268], [1.845, 0.415, 12.337], [4.287, 8.126, 12.376], [7.182, 1.878, 12.71], [1.908, 9.604, 12.695], [-0.213, 4.165, 12.926], [2.175, 11.889, 12.929], [5.321, 0.2, 13.016], [0.089, 7.927, 13.06], [1.664, 5.503, 13.027], [4.048, 13.219, 13.078], [3.352, 3.838, 13.293], [-1.975, 11.554, 13.312], [2.286, 7.555, 13.502], [4.694, 15.269, 13.53], [3.95, 5.965, 13.955], [-1.352, 13.723, 13.929], [5.5, 3.719, 13.817], [0.172, 11.442, 13.77], [5.794, 7.425, 13.965], [0.5, 15.171, 13.916], [3.608, 1.867, 14.328], [-1.762, 9.594, 14.286], [1.392, 3.496, 14.424], [3.675, 11.192, 14.434], [-0.524, 5.731, 14.518], [1.805, 13.482, 14.528], [1.337, 0.683, 14.765], [3.781, 8.312, 14.862], [5.011, 17.163, 16.76], [8.95, 17.152, 16.697], [7.158, 19.129, 16.702], [5.326, 21.046, 16.712], [10.956, 19.107, 16.723], [9.204, 21.062, 16.739], [7.311, 22.913, 16.741], [5.568, 24.876, 16.721], [3.831, 26.853, 16.754], [3.544, 22.967, 16.826], [9.544, 24.953, 16.777], [7.651, 26.793, 16.704], [5.863, 28.739, 16.741], [6.882, 15.206, 16.813], [9.725, 28.761, 16.751], [10.77, 15.251, 16.689], [4.926, 15.237, 18.718], [8.813, 15.25, 18.695], [7.01, 17.19, 18.69], [5.197, 19.101, 18.681], [10.838, 17.176, 18.693], [9.041, 19.099, 18.686], [7.237, 21.01, 18.694], [5.478, 22.961, 18.72], [3.689, 24.918, 18.728], [11.102, 21.014, 18.711], [9.298, 22.963, 18.701], [7.528, 24.895, 18.679], [5.759, 26.826, 18.696], [3.958, 28.761, 18.71], [9.584, 26.836, 18.704], [7.788, 28.755, 18.686], [5.071, 17.173, 20.655], [8.925, 17.173, 20.655], [7.129, 19.104, 20.655], [5.334, 21.035, 20.655], [10.983, 19.104, 20.655], [9.187, 21.035, 20.655], [7.392, 22.966, 20.655], [5.596, 24.897, 20.655], [3.8, 26.827, 20.655], [3.538, 22.966, 20.655], [9.45, 24.897, 20.655], [7.654, 26.827, 20.655], [5.858, 28.758, 20.655], [6.867, 15.243, 20.655], [9.712, 28.758, 20.655], [10.72, 15.243, 20.655], [4.94, 15.243, 22.601], [8.794, 15.243, 22.601], [6.998, 17.173, 22.601], [5.202, 19.104, 22.601], [10.852, 17.173, 22.601], [9.056, 19.104, 22.601], [7.26, 21.035, 22.601], [5.465, 22.966, 22.601], [3.669, 24.897, 22.601], [11.114, 21.035, 22.601], [9.318, 22.966, 22.601], [7.523, 24.897, 22.601], [5.727, 26.827, 22.601], [3.932, 28.758, 22.601], [9.581, 26.827, 22.601], [7.785, 28.758, 22.601]]}, "run_times": ["search of a film's placings with PET-MAD (160 atoms): 117 s on 16 vCPUs (AMD EPYC).", "r²SCAN+rVV10 relaxation of a slab, 5 runs (64 to 160 atoms): 69 to 594 s each on 16 vCPUs (AMD EPYC).", "r²SCAN+rVV10 levels of a slab (160 atoms): 294 s on 16 vCPUs (AMD EPYC)."]}